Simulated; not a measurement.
{"material": "amorphous Co₆₇B₂₄Si₉", "nominal_atomic_percent": {"B": 24.0, "Co": 67.0, "Si": 9.0}, "how_its_cells_were_made": "The learned potential PET-OMat-S 1.0 cooled 4 melts of about 100 atoms (starting temperature 2400 to 2700 K) at 67 to 75 K/ps, with its pressure corrected to DFT's, to 45% of their starting temperature, and then to 300 K in a few ps. VASP, in r²SCAN at one k-point, with collinear spin from a ferromagnetic start, then relaxed each glass's atoms and volume at 0 K. So fast a quench leaves more disorder than a real glass has, and the composition may really crystallise or unmix.", "cell": "Number 4 of 4. One cell's values scatter about the glass's.", "atoms_in_the_cell": {"B": 24, "Co": 68, "Si": 9}, "structure": {"method": "A learned potential's quench, relaxed in r²SCAN by VASP.", "cubic_cell_side_angstrom": 9.863, "positions_angstrom": {"B": [[8.71, 2.73, 1.63], [6.68, 0.41, 0.1], [9.78, 5.17, 6.75], [2.66, 6.8, 2.65], [9.66, 9.79, 7.37], [5.18, 1.84, 6.43], [3.53, 4.3, 1.2], [1.86, 5.61, 3.76], [6.65, 8.49, 0.93], [6.84, 3.42, 0.77], [0.37, 2.38, 2.43], [5.0, 7.93, 1.31], [6.69, 3.33, 4.05], [4.41, 7.94, 5.46], [4.33, 3.22, 8.5], [1.5, 2.42, 8.59], [9.09, 5.86, 8.57], [6.89, 5.21, 0.84], [7.44, 6.42, 5.2], [8.17, 0.1, 8.5], [9.57, 2.77, 8.65], [6.12, 6.74, 0.32], [9.5, 5.53, 1.76], [3.83, 2.89, 3.8]], "Co": [[5.26, 3.44, 2.25], [2.38, 3.89, 4.8], [5.15, 4.5, 9.84], [2.78, 3.17, 7.28], [8.65, 1.64, 7.3], [0.63, 2.94, 0.58], [9.4, 0.67, 5.29], [1.8, 5.24, 1.66], [9.33, 8.21, 8.64], [0.43, 6.16, 5.12], [0.66, 8.46, 6.16], [4.52, 7.3, 3.46], [2.83, 5.23, 9.16], [1.71, 0.96, 1.8], [6.12, 5.34, 4.15], [6.57, 7.97, 4.41], [0.99, 6.7, 7.68], [8.26, 6.96, 0.67], [6.3, 0.74, 7.92], [2.42, 3.09, 2.43], [7.65, 4.28, 2.49], [4.87, 9.44, 0.03], [8.34, 4.02, 7.56], [3.06, 2.68, 0.04], [3.87, 1.12, 7.96], [8.34, 4.54, 5.07], [7.06, 2.1, 5.69], [9.45, 0.41, 2.75], [0.26, 4.35, 3.28], [2.93, 9.33, 6.15], [0.58, 6.38, 0.12], [1.55, 9.57, 3.98], [0.67, 7.25, 2.64], [8.42, 9.56, 0.62], [6.38, 6.65, 2.24], [3.15, 8.71, 1.95], [7.94, 8.5, 2.56], [8.41, 6.32, 3.41], [3.38, 1.62, 5.43], [2.59, 7.56, 9.7], [8.43, 6.69, 6.85], [3.18, 7.2, 7.1], [5.62, 9.42, 2.54], [6.88, 8.25, 8.74], [8.67, 2.46, 3.82], [4.02, 6.27, 1.24], [5.46, 2.04, 0.03], [3.79, 4.98, 3.22], [4.72, 6.92, 8.86], [0.28, 3.21, 6.09], [7.96, 2.06, 9.59], [5.47, 9.79, 5.71], [6.17, 3.11, 7.81], [4.11, 5.85, 5.36], [0.3, 0.82, 9.17], [4.9, 3.55, 5.4], [4.53, 5.01, 7.5], [1.38, 1.17, 6.87], [0.77, 8.77, 0.9], [7.82, 9.11, 6.53], [2.39, 7.47, 4.59], [7.06, 1.58, 1.98], [5.95, 7.16, 6.62], [8.66, 4.47, 0.18], [1.74, 9.01, 8.17], [5.37, 1.64, 3.9], [0.8, 4.36, 8.39], [6.94, 5.73, 8.62]], "Si": [[4.16, 1.32, 1.86], [7.34, 0.35, 4.13], [6.51, 4.91, 6.41], [9.25, 8.29, 4.39], [1.21, 1.97, 4.29], [4.72, 8.85, 7.68], [2.68, 0.32, 9.81], [2.18, 5.18, 6.59], [3.87, 9.58, 4.03]]}}, "density": {"method": "The volume that VASP's r²SCAN gave after the learned potential's quench.", "known_error": "Against 31 measured amorphous metals it was 3% high on average, and its root-mean-square error in a change was 9%.", "g_per_cm3": 7.82}}